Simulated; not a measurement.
{"series": "Gases in amorphous In₂O₃", "what_changes": "the gas", "about": "These values are gathered from the members' own records, and the series may have further members that aren't given here. A pair of members is compared in the methods that have both. The methods disagree on it if two put it in opposite orders, each by more than any stated margin, and it's otherwise too close to tell if one is within that margin. Signs are counted likewise. A percentage is null where the mean size is within the margin. Agreement between methods doesn't show that they're right.", "quantities": [{"quantity": "the energy of solution at the lowest site, above the free gas, in eV", "methods_and_checks": ["Plane-wave PAW DFT in VASP 6.6.1, at Γ, as medians over up to five periodic amorphous cells of about 100 to 150 atoms, each with one whole, neutral molecule or atom of the gas. The cells were quenched by a learned potential, or built by bond switching with an assumed chemistry, and then relaxed by DFT. A learned potential proposed the sites and paths, with N₂ standing in for O₂ and NO, and r²SCAN+rVV10 converged those that decide. The other methods are single points at its structures, and r²SCAN alone lacks long-range dispersion. There is no zero-point or thermal term. Only the whole gas is followed. One that reacts with a film may be held more tightly, or pass through in another form, which these values leave out. r²SCAN+rVV10's medians, with zero-point energy, were compared with measurements by marks that were set beforehand. For He, Ne, H₂, O₂, Ar and N₂ in plain, melt-quenched amorphous SiO₂ they're 0.07 eV from silica glass's heats of solution on average, and five bind too strongly. That passes the mark of 0.1 eV, but is 64% of their mean size, so it shows little more than that they're small. SiO₂ of ordinary density that was built by bond switching does the same. No other member was checked."], "members": [{"member": "He", "note": "In 5 of 5 cells, r²SCAN+rVV10 gives 0.45, 0.48, 0.45, 0.07 and 0.19.", "r²SCAN+rVV10": 0.45, "rev-vdW-DF2": 0.51, "PBE0-D3(BJ)": 0.44, "r²SCAN": 0.51}, {"member": "Ar", "note": "In 5 of 5 cells, r²SCAN+rVV10 gives 2.48, 2.49, 2.33, 0.72 and 0.81.", "r²SCAN+rVV10": 2.33, "rev-vdW-DF2": 2.57, "PBE0-D3(BJ)": 2.38, "r²SCAN": 2.67}, {"member": "H₂", "note": "In 5 of 5 cells, r²SCAN+rVV10 gives 0.36, 0.54, 0.58, -0.09 and -0.02. Doubts: the gas sometimes reacted with the film in DFT.", "r²SCAN+rVV10": 0.36, "rev-vdW-DF2": 0.47, "PBE0-D3(BJ)": 0.29, "r²SCAN": 0.48}, {"member": "H₂O", "note": "In 5 of 5 cells, r²SCAN+rVV10 gives -0.16, -0.03, -0.10, -1.27 and -1.14. Doubts: the gas often reacted with the film in the learned potential; a relaxation failed.", "r²SCAN+rVV10": -0.16, "rev-vdW-DF2": 0.16, "PBE0-D3(BJ)": -0.26, "r²SCAN": 0.13}, {"member": "O₂", "note": "In 5 of 5 cells, r²SCAN+rVV10 gives 1.80, 1.47, 1.52, 0.24 and 0.35. Doubts: the gas is partly an ion; spin has passed to the film.", "r²SCAN+rVV10": 1.47, "rev-vdW-DF2": 1.64, "PBE0-D3(BJ)": 1.95, "r²SCAN": 1.84}], "agreement": {"margin": 0.05, "all methods but r²SCAN": {"on_each_member's_sign": {"agree": 4, "disagree": 1}, "on_each_pair's_order": {"agree": 9, "disagree": 0, "too_close_to_tell": 1}}, "all methods": {"on_each_member's_sign": {"agree": 4, "disagree": 1}, "on_each_pair's_order": {"agree": 9, "disagree": 0, "too_close_to_tell": 1}}, "rev-vdW-DF2 against r²SCAN+rVV10": {"on_each_member's_sign": {"agree": 4, "disagree": 1}, "on_each_pair's_order": {"agree": 9, "disagree": 0, "too_close_to_tell": 1}, "mean_difference": 0.18, "mean_absolute_difference_as_percent_of_the_mean_size": 18.9, "mean_absolute_difference_in_changes_between_members_as_percent_of_their_mean_size": 10.7}, "PBE0-D3(BJ) against r²SCAN+rVV10": {"on_each_member's_sign": {"agree": 5, "disagree": 0}, "on_each_pair's_order": {"agree": 10, "disagree": 0}, "mean_difference": 0.07, "mean_absolute_difference_as_percent_of_the_mean_size": 14.9, "mean_absolute_difference_in_changes_between_members_as_percent_of_their_mean_size": 21.0}, "r²SCAN against r²SCAN+rVV10": {"on_each_member's_sign": {"agree": 4, "disagree": 1}, "on_each_pair's_order": {"agree": 9, "disagree": 0, "too_close_to_tell": 1}, "mean_difference": 0.236, "mean_absolute_difference_as_percent_of_the_mean_size": 24.7, "mean_absolute_difference_in_changes_between_members_as_percent_of_their_mean_size": 13.8}}}, {"quantity": "the barrier to permeation, which is the highest energy on the lowest endless path minus the free gas's, in eV", "methods_and_checks": ["Plane-wave PAW DFT in VASP 6.6.1, at Γ, as medians over up to five periodic amorphous cells of about 100 to 150 atoms, each with one whole, neutral molecule or atom of the gas. The cells were quenched by a learned potential, or built by bond switching with an assumed chemistry, and then relaxed by DFT. A learned potential proposed the sites and paths, with N₂ standing in for O₂ and NO, and r²SCAN+rVV10 converged those that decide. The other methods are single points at its structures, and r²SCAN alone lacks long-range dispersion. There is no zero-point or thermal term. Only the whole gas is followed. One that reacts with a film may be held more tightly, or pass through in another form, which these values leave out. r²SCAN+rVV10's medians, with zero-point energy, were compared with measurements by marks that were set beforehand. Plain, melt-quenched amorphous SiO₂ passes, against silica glass. For He, Ne, H₂, O₂, Ar and N₂ the barriers to diffusion are off by 0.11 eV (14%) on average, and the permeabilities, at 200 to 1,000 °C, by a factor of 5. With Kr too, the permeabilities' activation energies are off by 0.16 eV (19%). Ar's barriers are too high, and O₂'s and N₂'s too low. SiO₂ of ordinary density that was built by bond switching is too open: its permeabilities are about 30 times too high, and their activation energies just miss their mark of 25%. A looser set of four barriers to diffusion, whose real films may differ from these cells, is off by 44%, and misses its mark of 35%. He's in amorphous ZrSiO₄ is within 1%, and water's is too low by under 10% in SiO₂ and by about a quarter in porous SiCOH, but H₂'s in hydrogenated carbon is six times too high. Against membranes that probably have pores or defects, with no mark, the activation energies of He and H₂ in SiC:H are six to eight times too high, and in the most methylated SiCOH, He's is about 20% too high and CO₂'s a third of the measured one. So a deposited film may pass a gas far more easily than these cells do. No other member was checked."], "members": [{"member": "He", "note": "In 5 of 5 cells, r²SCAN+rVV10 gives 1.88, 2.00, 1.77, 1.80 and 1.39. Doubts: a lower path may have been missed.", "r²SCAN+rVV10": 1.8, "rev-vdW-DF2": 1.91, "PBE0-D3(BJ)": 1.79, "r²SCAN": 1.86}, {"member": "Ar", "note": "In 5 of 5 cells, r²SCAN+rVV10 gives 5.30, 4.85, 4.65, 4.75 and 3.88. Doubts: a relaxation failed; a cell's highest top wasn't reached; a cell's value may be too low; a lower path may have been missed.", "r²SCAN+rVV10": 4.75, "rev-vdW-DF2": 4.84, "PBE0-D3(BJ)": 4.86, "r²SCAN": 5.09}, {"member": "H₂", "note": "In 5 of 5 cells, r²SCAN+rVV10 gives 2.12, 2.40, 1.59, 2.04 and 1.92. Doubts: the gas often reacted with the film in DFT; a lower path may have been missed; a cell's value is only a lower bound.", "r²SCAN+rVV10": 2.04, "rev-vdW-DF2": 2.07, "PBE0-D3(BJ)": 1.89, "r²SCAN": 2.15}, {"member": "O₂", "note": "In 5 of 5 cells, r²SCAN+rVV10 gives 4.22, 3.86, 3.65, 3.64 and 2.43. Doubts: the gas sometimes reacted with the film in DFT; a lower path may have been missed; the gas is partly an ion; spin has passed to the film; a cell's value is only a lower bound; a cell's value may be too low.", "r²SCAN+rVV10": 3.65, "rev-vdW-DF2": 3.77, "PBE0-D3(BJ)": 4.38, "r²SCAN": 4.01}], "agreement": {"margin": 0.05, "all methods but r²SCAN": {"on_each_member's_sign": {"agree": 4, "disagree": 0}, "on_each_pair's_order": {"agree": 6, "disagree": 0}}, "all methods": {"on_each_member's_sign": {"agree": 4, "disagree": 0}, "on_each_pair's_order": {"agree": 6, "disagree": 0}}, "rev-vdW-DF2 against r²SCAN+rVV10": {"on_each_member's_sign": {"agree": 4, "disagree": 0}, "on_each_pair's_order": {"agree": 6, "disagree": 0}, "mean_difference": 0.0875, "mean_absolute_difference_as_percent_of_the_mean_size": 2.9, "mean_absolute_difference_in_changes_between_members_as_percent_of_their_mean_size": 2.8}, "PBE0-D3(BJ) against r²SCAN+rVV10": {"on_each_member's_sign": {"agree": 4, "disagree": 0}, "on_each_pair's_order": {"agree": 6, "disagree": 0}, "mean_difference": 0.17, "mean_absolute_difference_as_percent_of_the_mean_size": 8.2, "mean_absolute_difference_in_changes_between_members_as_percent_of_their_mean_size": 26.4}, "r²SCAN against r²SCAN+rVV10": {"on_each_member's_sign": {"agree": 4, "disagree": 0}, "on_each_pair's_order": {"agree": 6, "disagree": 0}, "mean_difference": 0.217, "mean_absolute_difference_as_percent_of_the_mean_size": 7.1, "mean_absolute_difference_in_changes_between_members_as_percent_of_their_mean_size": 10.8}}}, {"quantity": "the barrier to diffusion, which is the highest energy on the lowest endless path minus the lowest site's, in eV", "methods_and_checks": ["Plane-wave PAW DFT in VASP 6.6.1, at Γ, as medians over up to five periodic amorphous cells of about 100 to 150 atoms, each with one whole, neutral molecule or atom of the gas. The cells were quenched by a learned potential, or built by bond switching with an assumed chemistry, and then relaxed by DFT. A learned potential proposed the sites and paths, with N₂ standing in for O₂ and NO, and r²SCAN+rVV10 converged those that decide. The other methods are single points at its structures, and r²SCAN alone lacks long-range dispersion. There is no zero-point or thermal term. Only the whole gas is followed. One that reacts with a film may be held more tightly, or pass through in another form, which these values leave out. r²SCAN+rVV10's medians, with zero-point energy, were compared with measurements by marks that were set beforehand. Plain, melt-quenched amorphous SiO₂ passes, against silica glass. For He, Ne, H₂, O₂, Ar and N₂ the barriers to diffusion are off by 0.11 eV (14%) on average, and the permeabilities, at 200 to 1,000 °C, by a factor of 5. With Kr too, the permeabilities' activation energies are off by 0.16 eV (19%). Ar's barriers are too high, and O₂'s and N₂'s too low. SiO₂ of ordinary density that was built by bond switching is too open: its permeabilities are about 30 times too high, and their activation energies just miss their mark of 25%. A looser set of four barriers to diffusion, whose real films may differ from these cells, is off by 44%, and misses its mark of 35%. He's in amorphous ZrSiO₄ is within 1%, and water's is too low by under 10% in SiO₂ and by about a quarter in porous SiCOH, but H₂'s in hydrogenated carbon is six times too high. Against membranes that probably have pores or defects, with no mark, the activation energies of He and H₂ in SiC:H are six to eight times too high, and in the most methylated SiCOH, He's is about 20% too high and CO₂'s a third of the measured one. So a deposited film may pass a gas far more easily than these cells do. No other member was checked."], "members": [{"member": "He", "note": "In 5 of 5 cells, r²SCAN+rVV10 gives 1.42, 1.53, 1.33, 1.73 and 1.20. Doubts: a lower path may have been missed.", "r²SCAN+rVV10": 1.42, "rev-vdW-DF2": 1.4, "PBE0-D3(BJ)": 1.5, "r²SCAN": 1.43}, {"member": "Ar", "note": "In 5 of 5 cells, r²SCAN+rVV10 gives 2.82, 2.37, 2.32, 4.03 and 3.07. Doubts: a relaxation failed; a cell's highest top wasn't reached; a cell's value may be too low; a lower path may have been missed.", "r²SCAN+rVV10": 2.82, "rev-vdW-DF2": 2.62, "PBE0-D3(BJ)": 2.86, "r²SCAN": 2.83}, {"member": "H₂", "note": "In 5 of 5 cells, r²SCAN+rVV10 gives 1.76, 1.86, 1.01, 2.13 and 1.93. Doubts: the gas often reacted with the film in DFT; a lower path may have been missed; a cell's value is only a lower bound.", "r²SCAN+rVV10": 1.86, "rev-vdW-DF2": 1.82, "PBE0-D3(BJ)": 1.81, "r²SCAN": 1.84}, {"member": "O₂", "note": "In 5 of 5 cells, r²SCAN+rVV10 gives 2.42, 2.39, 2.13, 3.39 and 2.08. Doubts: the gas sometimes reacted with the film in DFT; a lower path may have been missed; the gas is partly an ion; spin has passed to the film; a cell's value is only a lower bound; a cell's value may be too low.", "r²SCAN+rVV10": 2.39, "rev-vdW-DF2": 2.33, "PBE0-D3(BJ)": 2.44, "r²SCAN": 2.37}], "agreement": {"margin": 0.05, "all methods but r²SCAN": {"on_each_member's_sign": {"agree": 4, "disagree": 0}, "on_each_pair's_order": {"agree": 6, "disagree": 0}}, "all methods": {"on_each_member's_sign": {"agree": 4, "disagree": 0}, "on_each_pair's_order": {"agree": 6, "disagree": 0}}, "rev-vdW-DF2 against r²SCAN+rVV10": {"on_each_member's_sign": {"agree": 4, "disagree": 0}, "on_each_pair's_order": {"agree": 6, "disagree": 0}, "mean_difference": -0.08, "mean_absolute_difference_as_percent_of_the_mean_size": 3.8, "mean_absolute_difference_in_changes_between_members_as_percent_of_their_mean_size": 11.8}, "PBE0-D3(BJ) against r²SCAN+rVV10": {"on_each_member's_sign": {"agree": 4, "disagree": 0}, "on_each_pair's_order": {"agree": 6, "disagree": 0}, "mean_difference": 0.03, "mean_absolute_difference_as_percent_of_the_mean_size": 2.6, "mean_absolute_difference_in_changes_between_members_as_percent_of_their_mean_size": 8.5}, "r²SCAN against r²SCAN+rVV10": {"on_each_member's_sign": {"agree": 4, "disagree": 0}, "on_each_pair's_order": {"agree": 6, "disagree": 0}, "mean_difference": -0.005, "mean_absolute_difference_as_percent_of_the_mean_size": 0.7, "mean_absolute_difference_in_changes_between_members_as_percent_of_their_mean_size": 2.5}}}]}